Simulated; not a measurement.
{"formula": "SrAgInF6", "space_group": "P4_2nm", "property": "dielectric response", "method": {"name": "r²SCAN perturbation theory, at 0 K", "program": "dft", "known_error": "In our tests against measurements, in r²SCAN, electronic permittivities under 5, in transition metals' compounds, were typically 10% off (4 crystals), and static ones under 20 were 4% off (85, mostly measured at room temperature)."}, "notes": ["The indices and the reflectance, at normal incidence, hold well below the gap and above the vibrations, and the polarisability is by Clausius and Mossotti's relation. A single permittivity is a mean over directions, and the single index and the reflectance follow from the mean electronic permittivity. The principal indices are listed lowest first, and the birefringence is their spread.", "Tensors have x along a and y in the plane of a and b, and a Born tensor is that of the atom at its site's listed position, with a row for each direction of the field. An element's sites are numbered in the structure's order.", "The listed frequencies are harmonic, at Γ and transverse, with each degenerate set given once, and a negative one is imaginary. Stability away from Γ wasn't calculated.", "The static permittivity is for a cell that keeps its shape, so it leaves out any part from a piezoelectric strain.", "The remaining notes are on the crystal's structure and ground state.", "r²SCAN puts Cu's and Ag's filled d levels too high, so such a compound's gap is typically 1 to 2 eV too narrow, and can close."], "caution": "Some of these results are doubtful; see the notes after them.", "structure": {"cell": {"a": 5.316, "c": 10.843}, "sites": [["Ag", "2a", 0, 0, 0], ["Sr", "2a", 0, 0, 0.3296], ["In", "2a", 0, 0, 0.6644], ["F", "4c", 0.1816, 0.1816, 0.518], ["F", "4c", 0.1846, 0.1846, 0.8078], ["F", "4c", 0.2235, 0.2235, 0.1696]], "relaxed_in": "r²SCAN", "starting_structure": "a calculated one from the Alexandria database"}, "values": {"static_permittivity": 7.68, "electronic_permittivity": 2.25, "ionic_permittivity": 5.43, "refractive_index": 1.5, "principal_refractive_indices": [1.491, 1.491, 1.52], "birefringence": 0.029, "reflectance_below_the_gap": 0.04, "electronic_polarisability_Å3_per_formula_unit": 10.8, "static_permittivity_tensor": [[8.76, 0, 0], [0, 8.76, 0], [0, 0, 5.52]], "electronic_permittivity_tensor": [[2.22, 0, 0], [0, 2.22, 0], [0, 0, 2.31]], "born_charges_e": [{"site": "Ag", "mean": 1.32, "tensor": [[1.27, -0.14, 0], [-0.14, 1.27, 0], [0, 0, 1.4]]}, {"site": "Sr", "mean": 2.46, "tensor": [[2.37, -0.15, 0], [-0.15, 2.37, 0], [0, 0, 2.64]]}, {"site": "In", "mean": 3.1, "tensor": [[3.04, -0.16, 0], [-0.16, 3.04, 0], [0, 0, 3.23]]}, {"site": "F1", "mean": -1.14, "tensor": [[-1.06, -0.37, 0.14], [-0.37, -1.06, 0.14], [0.08, 0.08, -1.3]]}, {"site": "F2", "mean": -1.16, "tensor": [[-1.09, -0.37, -0.12], [-0.37, -1.09, -0.12], [-0.13, -0.13, -1.29]]}, {"site": "F3", "mean": -1.14, "tensor": [[-1.18, -0.49, 0.03], [-0.49, -1.18, 0.03], [0.02, 0.02, -1.05]]}], "infrared_active_frequencies_cm-1": [26, 40, 74, 92, 112, 124, 133, 159, 177, 184, 212, 234, 239, 247, 266, 297, 360, 369, 421, 439, 446, 503], "permittivity_that_each_adds": [0.57, 0.2, 1.72, 0.16, 0.12, 0.21, 0.35, 0.1, 0.21, 0.2, 0.08, 0.09, 0.44, 0.27, 0.07, 0.13, 0.01, 0.01, 0.21, 0.2, 0.09, 0.01], "other_optical_frequencies_cm-1": [-16, 38, 69, 112, 126, 131, 143, 191, 199, 249, 291, 337, 380, 477, 515], "highest_polar_longitudinal_frequency_cm-1": 512}, "ground_state": {"method": "r²SCAN", "program": "dft", "energy_above_hull_meV_per_atom": 66, "magnetic_order": "none"}, "notes_on_the_results": {"notes": ["Of the 5.43 that the ions add to the mean permittivity, 1.72 comes from the vibration at 74 cm⁻¹ (kinetic energy 50% F, 34% Ag and 10% Sr), 0.57 from that at 26 cm⁻¹ (46% Ag, 31% Sr and 22% F) and 0.44 from that at 239 cm⁻¹ (85% F).", "The lowest optical vibration's kinetic energy is 100% F, and the highest one's 93% F.", "The lowest frequency is too near zero to tell whether the crystal would distort, since for such a vibration a real one under 29 cm⁻¹ can't be told from an imaginary one.", "By site, the lowest vibration's kinetic energy is 42% F3, 37% F2 and 21% F1."]}, "run_times": {"this_property": ["r²SCAN DFPT Γ-point phonons, permittivity and Born charges with their ground state (18 atoms, 75 k-points, further k-points of its own for the field's response): 71 s on 16 vCPUs (AMD EPYC)."]}}